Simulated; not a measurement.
{"formula": "LaPuNI2Br", "space_group": "C2/m", "property": "Bader charges", "method": {"name": "r²SCAN+rVV10, with Bader's analysis of the density", "program": "our DFT code", "known_error": "In our tests on over 100 crystals, our DFT code's and VASP's mean charges of an element differed by 0.01 e in the median, and by about 0.3 e at most, in perchlorates, where our DFT code's match a calculation with all the electrons."}, "notes": ["Sites are numbered by element in the order of the structure's list, and are given only where an element's atoms differ by 0.05 e or more.", "A Bader charge is not an oxidation state: in a salt it's usually smaller, and in an alloy it also counts how the atoms share the space.", "Our own script averages the atoms' charges, and gives any maximum of the density on a bond between two like atoms of a non-metal or metalloid to those atoms.", "The values leave out spin–orbit coupling.", "The remaining notes are on the crystal's structure and ground state.", "A partly filled 5f shell has several states in r²SCAN, and a calculation can end in one that is up to 0.1 eV per atom above the lowest, with another gap and another ranking of the magnetic orders.", "r²SCAN puts the filled 5f levels of plutonium too high and the empty ones too low, so the real gap may be much wider than r²SCAN's, as it was by 1.5 to 2 eV in our tests of three dioxides.", "With spin–orbit coupling a gap in r²SCAN+rVV10 is usually too narrow, so it needn't be nearer the real one than the gap without.", "r²SCAN+rVV10 can choose the wrong magnetic order, or give one to a crystal that really has none."], "caution": "The crystal's structure or ground state is in some doubt; see the notes after the results.", "structure": {"cell": {"a": 17.609, "b": 4.137, "c": 11.541, "beta": 119.25}, "sites": [["La", "4i", 0.1282, 0, 0.2766], ["Pu", "4i", 0.4196, 0, 0.043], ["N", "4i", 0.4337, 0, 0.8577], ["I", "4i", 0.0601, 0, 0.7336], ["I", "4i", 0.3432, 0, 0.4781], ["Br", "4i", 0.2154, 0, 0.1047]], "relaxed_in": "r²SCAN+rVV10", "starting_structure": "a calculated one from the Open Quantum Materials Database"}, "values": {"mean_charges_e": {"La": 1.9, "Pu": 1.75, "N": -1.69, "I": -0.63, "Br": -0.69}, "charges_of_unlike_sites_e": {"I1": -0.6, "I2": -0.67}, "mean_basin_volumes_Å3": {"La": 21.8, "Pu": 21.6, "N": 17.3, "I": 44.6, "Br": 33.5}}, "ground_state": {"method": "r²SCAN+rVV10", "program": "our DFT code", "energy_above_hull_meV_per_atom": 13, "magnetic_order": "antiferromagnetic"}, "notes_on_the_results": {"notes": ["The remaining notes are on the crystal's structure and ground state.", "The ground state's moments on plutonium are the spins alone, without the orbital moments that spin–orbit coupling brings. The real moments on plutonium, and their order, may be quite different, or they may vanish.", "The ground state's band edges weren't searched for again with spin–orbit coupling, so its gap with that may be too wide."]}, "run_times": {"this_property": ["Our DFT code, r²SCAN+rVV10 single point with Bader charges (24 atoms, 60 k-points, spin-polarised): 2.6 min on 16 vCPUs (Intel Xeon)."]}}